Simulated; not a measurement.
{"formula": "NaAgCl5", "space_group": "C2/c", "property": "optical response and colour of a metal", "method": {"name": "r²SCAN+rVV10", "program": "dft", "known_error": "In our tests on 21 metals, its reflectance near 633 nm missed the measured one by 4 percentage points in the median, but by 19 to 28 in copper, TiN and AuAl₂, and in an earlier test by 38 in VN."}, "notes": ["The spectrum is that of independent particles, without local fields or spin–orbit coupling. The free electrons' damping isn't calculated, but taken as 0.1 eV. The transitions between bands are smeared by 0.1 eV, and their lifetimes, which would smooth peaks and dips, are left out.", "A reflectance is a flat surface's at normal incidence, and the colour is that of its mirror reflection in daylight. They and ε are means over polarisations. The film is free-standing and has that mean ε, and the sunlight is AM1.5G. The sphere is far smaller than the wavelength, and a value for a range is a mean over photon energy. The dip is the lowest clear local minimum from 390 to 750 nm, and its place is only rough."], "caution": "Some of these results are doubtful; see the notes after them.", "values": {"unscreened_plasma_energy_of_free_electrons_eV": null, "polarisation_of_plasmon_and_onset": "none, as they are those of the mean ε", "lowest_plasmon_eV": null, "interband_onset_eV": null, "reflectance_percent": {"450 nm": 8, "550 nm": 17, "633 nm": 17, "650 nm": 17}, "permittivity_at_633_nm": {"ε1": 3.8, "ε2": 2.2}, "dip_in_reflectance": {"wavelength_nm": 460, "reflectance_percent": 7}, "interband_ε2": {"0.5 eV": 0.99, "0.75 eV": 0.23, "1 eV": 0.11, "1.25 eV": 0.63, "1.5 eV": 1.1, "2 eV": 2.4, "3 eV": 0.99, "5 eV": 0.76}, "colour_CIELAB": {"L*": 48, "a*": -6, "b*": 19, "C*": 20}, "sunlight_absorbed_by_an_opaque_piece_percent": 78, "daylight_through_a_10_nm_film_percent": 78, "width_of_hyperbolic_range_eV": 0.95, "absorption_of_a_small_sphere_in_water_um2_per_um3": {"400 to 700 nm": 9.9, "700 to 1350 nm": 13}, "mean_interband_ε2_from_800_to_2500_nm": 0.5}, "structure": {"cell": {"a": 9.877, "b": 12.016, "c": 7.554, "beta": 114.98}, "sites": [["Na", "4e", 0, 0.052, 0.25], ["Ag", "4c", 0.25, 0.25, 0], ["Cl", "4e", 0, 0.7123, 0.25], ["Cl", "8f", 0.1803, 0.069, 0.0617], ["Cl", "8f", 0.2544, 0.169, 0.5429]], "relaxed_in": "r²SCAN+rVV10", "starting_structure": "a calculated one from the Alexandria database"}, "ground_state": {"method": "r²SCAN+rVV10", "program": "dft", "energy_above_hull_meV_per_atom": 83, "magnetic_order": "none"}, "notes_on_the_results": {"notes": ["In this method it is a semimetal, whose few free carriers depend on how the Fermi level is smeared. Their plasma energy comes out about 1.5 eV (2.5 at 46° from a, 0.5 along b and 0.1 at 21° from c), which is too rough to count as a value, and the plasmon gets none either.", "Up to 8 eV, the mean ε₂ of the transitions between bands has local peaks of 2.6 at 2.1 eV, 4.7 at 3.5 eV and 0.79 at 5.0 eV. It is already over 1 at 0.3 eV, the lowest energy that is looked at, so no onset is given. But it falls under 1 higher up. Counting only energies below 5 eV, it stays there longest from 4.10 eV, and that stretch ends at 6.83 eV.", "At 633 nm, by axis, ε is 0.14 + 1.8i at 47° from a, 2.9 + 0.38i at 22° from c and 8.2 + 4.3i along b. Depending on the polarisation, the reflectance runs from 7 to 27%, a contrast of 20 points.", "Between 0.5 and 5 eV, a small sphere of it in water absorbs with its most prominent peak at 1.12 eV, where its cross-section for each volume is 51 μm² per μm³ and ε is −3.6 + 0.78i for the polarisation that absorbs most. The sphere's plasmon needs ε₁ near −3.5 and a small ε₂.", "From 0.3 eV, the lowest energy that is looked at, to 1.25 eV the crystal is hyperbolic: ε₁ is negative for one polarisation and positive for another, and in both larger in size than ε₂. The loss matters least at 0.91 eV, where ε is −8.6 + 1.0i at 47° from a and 2.8 + 0.02i at 22° from c. Its upper end is set by the negative ε₁, and just beyond it ε is −1.6 + 1.7i at 52° from a.", "The remaining notes are on the crystal's structure and ground state.", "The crystal's relaxation moved far from the starting structure.", "Started from a learned potential's guess instead, DFT relaxes the crystal into another form, with space group C2/c and 26.43 Å³ per atom, which is 14 meV per atom lower.", "Another structure of this formula, one from Alexandria in space group C2/c too but with its atoms arranged differently, lies 14 meV per atom below the crystal.", "The ground state's bands, in r²SCAN+rVV10, touch or overlap only slightly, and that functional can close a real gap."]}, "run_times": {"this_property": ["r²SCAN+rVV10 single point with independent-particle optics (14 atoms, 150 k-points, 174 bands, k·p interpolation between the k-points): 46 s on 16 vCPUs (Intel Xeon)."]}}